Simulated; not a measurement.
{"formula": "Sr3InGa", "space_group": "Cmcm", "property": "Bader charges", "method": {"name": "r²SCAN, with Bader's analysis of the density", "program": "our DFT code", "known_error": "In our tests on over 100 crystals, our DFT code's and VASP's mean charges of an element differed by 0.01 e in the median, and by about 0.3 e at most, in perchlorates, where our DFT code's match a calculation with all the electrons."}, "notes": ["Sites are numbered by element in the order of the structure's list, and are given only where an element's atoms differ by 0.05 e or more.", "A Bader charge is not an oxidation state: in a salt it's usually smaller, and in an alloy it also counts how the atoms share the space.", "Our own script averages the atoms' charges, and gives any maximum of the density on a bond between two like atoms of a non-metal or metalloid to those atoms."], "caution": "Some of these results are doubtful; see the notes after them.", "structure": {"cell": {"a": 5.667, "b": 22.771, "c": 5.64}, "sites": [["Sr", "4c", 0, 0.0774, 0.25], ["Sr", "4c", 0, 0.25, 0.25], ["Sr", "4c", 0, 0.4229, 0.25], ["In", "4c", 0, 0.6605, 0.25], ["Ga", "4c", 0, 0.8411, 0.25]], "relaxed_in": "r²SCAN", "starting_structure": "a calculated one from the Alexandria database"}, "values": {"mean_charges_e": null}, "ground_state": {"method": "r²SCAN", "program": "our DFT code", "energy_above_hull_meV_per_atom": 76, "magnetic_order": "antiferromagnetic"}, "notes_on_the_results": {"notes": ["A run for this analysis departs from the ground state's: a moment differs by 0.25 μB. So one of the two isn't converged, or they are in different states. For that reason its figures, which follow, don't count as the crystal's values.", "Bader charges, in e, as each element's mean: Sr +1.16, In −1.78 and Ga −1.69.", "Where an element's atoms differ, their charges by site are: Sr1 +1.09, Sr2 +1.28 and Sr3 +1.10.", "The atoms' regions have mean volumes, in Å³, of: Sr 26.4, In 53.6 and Ga 49.1.", "The remaining notes are on the crystal's structure and ground state.", "DFT often gives a metal weak moments that the real one lacks, so this one's may not be real."]}, "run_times": {"this_property": ["Our DFT code, r²SCAN single point with Bader charges, 2 runs (20 atoms, 140 k-points, spin-polarised): 3.8 to 5.0 min each on 16 vCPUs (AMD EPYC)."]}}